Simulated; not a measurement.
{"formula": "Y3Cu4In7", "space_group": "C2/m", "property": "relaxed structure and formation energy", "method": {"name": "r²SCAN", "program": "dft", "known_error": "On alloys and other crystals with few anions or none in our tests, it missed measured formation enthalpies by 0.05 eV per atom and volumes by 1.5% on average. Its competing phases and elements may have used any of our builds. Put on one zero, their energies agreed within 0.13 meV per atom in nine of ten, but about one magnetic run in fifty ended in another state."}, "notes": ["A learned potential took the relaxation's first steps, and DFT finished it. No distortion of lower symmetry was looked for, except any that an order of spins or orbitals brings, so the crystal may be unstable against one.", "The hull is built from a list of measured and predicted phases of these elements, in the same method. Most of those were relaxed by a learned potential and then loosely by DFT, which in a few left the potential's cell as it was.", "In our tests the cohesive energies of 22 transition metals missed by 0.4 eV per atom on average, and a compound carries its elements' errors in proportion.", "The states at the Fermi level are averaged over about 0.1 eV.", "A label such as Y1 counts that element's sites, in the structure's order.", "The formation energy is relative to hcp Y (ferromagnetic in r²SCAN, unlike the real metal; the moments lower that metal by about 40 meV per Y atom), fcc Cu and tetragonal In.", "Our list of phases has no other structure of this formula, so none was compared."], "structure": {"cell": {"a": 16.519, "b": 4.431, "c": 10.25, "beta": 128.31}, "sites": [["Y", "2a", 0, 0, 0], ["Y", "4i", 0.3061, 0, 0.3212], ["Cu", "4i", 0.3456, 0, 0.7044], ["Cu", "4i", 0.5021, 0, 0.3022], ["In", "2c", 0, 0, 0.5], ["In", "4i", 0.1399, 0, 0.858], ["In", "4i", 0.1427, 0, 0.4111], ["In", "4i", 0.3515, 0, 0.9595]], "relaxed_in": "r²SCAN", "before_relaxation": {"source": "a guess, made by putting other elements into another crystal's structure, and relaxing or resizing it with learned potentials", "space_group": "C2/m", "cell": {"a": 16.372, "b": 4.462, "c": 10.292, "beta": 128.89}, "sites": [["Y", "2a", 0, 0, 0], ["Y", "4i", 0.3081, 0, 0.3226], ["Cu", "4i", 0.3479, 0, 0.7067], ["Cu", "4i", 0.499, 0, 0.2975], ["In", "2c", 0, 0, 0.5], ["In", "4i", 0.1383, 0, 0.8603], ["In", "4i", 0.1418, 0, 0.4083], ["In", "4i", 0.3498, 0, 0.9553]]}}, "values": {"formation_energy_eV_per_atom": -0.364, "energy_above_hull_meV_per_atom": 68, "cohesive_energy_eV_per_atom": 3.56, "band_gap_eV": 0.0, "states_at_fermi_level_per_eV_per_atom": 0.31, "unenhanced_sommerfeld_coefficient_mJ_per_K2_per_mol_of_atoms": 0.72, "density_g_per_cm3": 7.47, "volume_Å3_per_atom": 21.03, "magnetic_order": "none", "dimensions_of_bonding": 3, "is_polar": false, "nearest_neighbours_Å": {"Cu–In": 2.55, "Cu–Cu": 2.56, "In–In": 2.85, "Y–Cu": 3.13, "Y–In": 3.14}, "neighbours": {"Y1": "8 In (4 at 3.14, 2 at 3.32 and 2 at 3.41 Å) and 4 Cu at 3.32 Å", "Y2": "5 Cu at 3.13 to 3.56 Å and 10 In at 3.21 to 3.73 Å", "Cu1": "4 In (1 at 2.55, 2 at 2.58 and 1 at 2.79 Å), 1 Cu at 2.56 Å and 4 Y (2 at 3.23 and 2 at 3.32 Å)", "Cu2": "1 Cu at 2.56 Å, 7 In (1 at 2.77, 4 at 2.89 and 2 at 3.02 Å) and 2 Y at 3.13 and 3.36 Å", "In1": "4 In (2 at 2.88 and 2 at 3.01 Å), 4 Cu at 3.02 Å and 4 Y at 3.35 Å [cuboctahedron]", "In2": "4 In (2 at 2.85, 1 at 2.88 and 1 at 2.97 Å), 2 Cu at 2.89 Å and 4 Y (2 at 3.33, 1 at 3.41 and 1 at 3.73 Å) [3 more In at 3.67 Å]", "In3": "5 Cu (2 at 2.58, 1 at 2.79 and 2 at 2.89 Å), 1 In at 3.01 Å and 4 Y (2 at 3.21, 1 at 3.32 and 1 at 3.35 Å)", "In4": "2 Cu at 2.55 and 2.77 Å, 3 In (2 at 2.85 and 1 at 2.97 Å) and 4 Y (2 at 3.14 and 2 at 3.27 Å)"}, "shortest_distances_of_other_pairs_Å": {"Y–Y": 3.97}, "lowest_mixture_of_other_formulas": [{"formula": "YIn3", "space_group": "Pm-3m", "share_of_atoms": 0.571, "formation_energy_eV_per_atom": -0.528, "structure_is_from": "the Materials Project"}, {"formula": "YCu4In", "space_group": "F-43m", "share_of_atoms": 0.429, "formation_energy_eV_per_atom": -0.304, "structure_is_from": "the Materials Project"}], "energy_above_that_mixture_meV_per_atom": 68}, "notes_on_the_results": {"notes": ["The relaxed crystal is itself among the listed phases, one built by analogy with a form of Y₃Cu₄Ga₇.", "No lower state came from starting with parallel or opposed spins."]}, "run_times": {"relaxation_and_ground_state": ["The learned potential PET-MAD, first guess at the structure, which DFT may not use (14 atoms): 14 s on 4 vCPUs (AMD EPYC).", "r²SCAN single point, 2 runs (14 atoms): 25 s (135 k-points, light settings) and 26 s (40 k-points, spin-polarised) on 4 vCPUs (Intel Xeon).", "r²SCAN single point, 13 runs: from 7 s (14 atoms, 160 k-points, light settings) to 97 s (28 atoms, 72 k-points, spin-polarised, light settings) on 16 vCPUs, summing to 5.5 min.", "r²SCAN relaxation (14 atoms, 135 k-points, 6 steps): 10 s on 16 vCPUs (AMD EPYC).", "r²SCAN single point with band energies (14 atoms, 160 k-points, bands at 218 k-points): 35 s on 16 vCPUs (Intel Xeon).", "Together these used 1.8 vCPU-hours."]}}